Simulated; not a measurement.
{"formula": "RhGeTe3", "space_group": "R-3", "property": "self-trapping of a carrier as a small polaron", "of": {"carrier": "hole"}, "method": {"name": "r²SCAN+rVV10 supercell at one k-point, searched from several distortions in PBEsol, with the carrier's self-interaction avoided by taking its energy from an orbital of the distorted, neutral cell and its forces from a run with a twentieth of it", "program": "VASP 6.6.1, with our DFT code for the permittivities", "known_error": "In 34 cases in oxides and halides, of which only three were free holes, it agreed with measurement on whether a carrier traps itself."}, "notes": ["A starting distortion around a single atom was calculated for Te and Rh, and for no other element. Much of the valence-band top lies on Rh.", "The values leave out spin–orbit coupling.", "The remaining notes are on the crystal's structure and ground state.", "With spin–orbit coupling a gap in r²SCAN+rVV10 is usually too narrow, so it needn't be nearer the real one than the gap without."], "caution": "The crystal's structure or ground state is in some doubt; see the notes after the results.", "values": {"trapping_energy_eV": 0.0}, "structure": {"cell": {"a": 6.815, "c": 19.986}, "sites": [["Rh", "6c", 0, 0, 0.1652], ["Ge", "6c", 0, 0, 0.4403], ["Te", "18f", 0.0042, 0.3801, 0.4192]], "relaxed_in": "r²SCAN+rVV10", "starting_structure": "a calculated one from the Alexandria database"}, "ground_state": {"method": "r²SCAN+rVV10", "program": "our DFT code", "energy_above_hull_meV_per_atom": 26, "magnetic_order": "none"}, "notes_on_the_results": {"notes": ["The supercell has 50 atoms, and its images lie 10.3 Å apart. In that cell, at one mean-value k-point, away from Γ, VASP relaxed five starting distortions with PBEsol, in which none bound the hole, and then the likeliest of them with r²SCAN+rVV10. In r²SCAN+rVV10, at that k-point, the undistorted cell's highest filled orbital is 62% on Te, 31% on Rh and 7% on Ge, counting only what lies within spheres about the atoms.", "No self-trapped hole was found. From the likeliest starting structure it spread too far to count as localised in both functionals, even when the forces that it exerts on the atoms were artificially increased. So the trapping energy is given as 0. A large polaron, wider than the cell, isn't ruled out.", "The remaining notes are on the crystal's structure and ground state.", "In r²SCAN+rVV10, a gap as narrow as this crystal's is often half the real one, or less."]}, "run_times": {"this_property": ["Our DFT code, r²SCAN single point, 2 runs (10 atoms): 9 s (50 k-points) and 17 s (196 k-points) on 4 vCPUs (AMD EPYC).", "Our DFT code, r²SCAN single point with band energies (10 atoms, 98 k-points, bands at 91 k-points): 9 s on 16 vCPUs (AMD EPYC).", "Our DFT code, r²SCAN single point with band energies, 4 runs (10 atoms, 98 k-points): from 13 s (bands at 15 k-points) to 21 s (bands at 45 k-points) on 4 vCPUs (AMD EPYC), summing to 65 s.", "Our DFT code, r²SCAN DFPT Γ-point phonons, permittivity and Born charges with their ground state (10 atoms, 196 k-points, further k-points of its own for the field's response): 5.4 min on 16 vCPUs (Intel Xeon)."]}}